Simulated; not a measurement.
{"formula": "KPbPu2Cl8", "space_group": "P2/m", "property": "magnetic ground state among collinear orders", "method": {"name": "r²SCAN+U (U = 1 eV on Pu)", "program": "dft", "known_error": "Our tests don't give its error for the magnetic order of a compound of Np or Pu, and it can choose the wrong order, or give one to a crystal that really has none."}, "notes": ["The moments are spins alone, and a site's is that within a sphere whose radius is about 0.4 of its atom's shortest bond.", "The values with spin–orbit coupling rest on a further run, with no atom moved and the spins started along c. All the others leave it out. A small change in an actinide's spin doesn't show that the coupling matters little.", "The polarisation is averaged over about 0.1 eV.", "The moments on plutonium are the spins alone, without the orbital moment, which opposes the spin and is usually as large or larger. The real moments on plutonium, and their order, may be quite different, and in many such metals they vanish. With five 5f electrons plutonium's real moment is about 1 μB at most, and with six it is zero, so a larger spin here doesn't mean a larger real moment."], "caution": "Some of these results are doubtful; see the notes after them.", "values": {"magnetic_order": "ferromagnetic", "kind_of_order_is_decided_in_this_method": false, "net_moment_μB_per_formula_unit": 11.0, "magnetisation_T": 0.33, "site_moments_μB": {"Pu": 5.12}, "spin_polarisation_at_fermi_level_percent": 100, "whole_band_gap_of_the_insulating_spin_eV": 4.62, "with_spin_orbit": {"sizes_of_spin_moments_μB": {"Pu": 4.96}, "net_spin_moment_μB_per_formula_unit": 10.7}, "without_it_on_the_same_k_points": {"sizes_of_spin_moments_μB": {"Pu": 5.12}, "net_spin_moment_μB_per_formula_unit": 11.0}, "list_of_orders": [{"order": "spins opposed in none of the Pu–Pu pairs at 4.39 Å, none at 4.43 Å, all at 6.63 Å and all at 6.71 Å", "energy_meV_per_magnetic_atom": -0.1}, {"order": "parallel spins", "energy_meV_per_magnetic_atom": 0}, {"order": "spins opposed in none of the Pu–Pu pairs at 4.39 Å, none at 4.43 Å, all at 6.63 Å and none at 6.71 Å", "energy_meV_per_magnetic_atom": 0.1}, {"order": "spins opposed in none of the Pu–Pu pairs at 4.39 Å, none at 4.43 Å, none at 6.63 Å and all at 6.71 Å", "energy_meV_per_magnetic_atom": 0.3}, {"order": "spins opposed in all of the Pu–Pu pairs at 4.39 Å, none at 4.43 Å, none at 6.63 Å and none at 6.71 Å", "energy_meV_per_magnetic_atom": 14.8}]}, "structure": {"cell": {"a": 6.634, "b": 8.818, "c": 6.706, "beta": 91.09}, "sites": [["K", "1a", 0, 0, 0], ["Pb", "1b", 0, 0.5, 0], ["Pu", "2l", 0.5, 0.249, 0.5], ["Cl", "2m", 0.2752, 0, 0.635], ["Cl", "2n", 0.2692, 0.5, 0.6495], ["Cl", "4o", 0.2533, 0.2642, 0.1612]], "relaxed_in": "r²SCAN+U (U = 1 eV on Pu)", "starting_structure": "a calculated one from the Alexandria database"}, "ground_state": {"method": "r²SCAN+U", "program": "dft", "energy_above_hull_meV_per_atom": 98}, "notes_on_the_results": {"notes": ["By their coarse meshes of k-points, the list's energies can be several meV off.", "The magnetic order is undecided, since the lowest states are too close to rank with confidence. One of them has opposed spins and no net moment, and the values are for another.", "This is the lowest state found from 16 collinear starts. The list's distances and energies, per Pu, are from rougher runs with fewer k-points, on the structure relaxed from parallel spins. With the full k-points, and relaxed only where that promised a gain, the best other state lies 0.4 meV per Pu higher. The list leaves out further states, from +6.5 up.", "The electrons with a U may settle in several states, and this is the lowest that a search found in this cell.", "The ground state's Fermi level lies about 0.1 eV above a gap of about 0.9 eV, with 1 electron between them for every 12 atoms, and about 0.2 eV below a gap of about 0.5 eV, with 1 hole between them for every 12 atoms. It is a half-metal, with its gap in the minority spin.", "The crystal comes out as a metal with its U, which suits insulators: a U favours moments, and an order of charges or orbitals that would open a gap can be missed.", "Spin–orbit coupling takes the ground state's density of states at the Fermi level from 0.42 to 0.50 per eV per atom."]}}